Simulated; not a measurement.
{"film": "amorphous In–Zn oxide (In:Zn = 1:1)", "defect": "an oxygen vacancy", "method": "Plane-wave PAW DFT in VASP 6.6.1, with the potentials In_d, Ga_d_GW, Zn, O and H, at 450 eV, in a periodic amorphous cell of about 72 metal atoms, made self-consistent at the one k-point (¼, ¼, ¼). Each run begins with a rough one in PBEsol, which in a charged cell gives a BRMIX warning, as it starts from neutral atoms. Every run is a single point at a structure that r²SCAN relaxed in our DFT code, in a cell that a learned potential had quenched. A defect's structure is a minimum from a search about one site. It needn't be the lowest there, nor its charge the stable one. The cell has one defect for about 100 O, and a uniform background cancels any charge. Its O are matched to the perfect film's by the least movement, which also names any vacant site, and a distance from the defect is from the nearest of that site and its H. r²SCAN and LAK are meta-GGAs, and HSE06 is a screened hybrid. A shift is a core electron's binding energy, as XPS sees it, less its element's mean in the perfect cell. An initial-state shift has no hole, and is that of the depth of r²SCAN's 1s level, for the metals too. A shift with the hole comes from the cost in total energy of taking an electron from one atom's O 1s, In 3d, Ga 2p or Zn 2p shell and out of the cell, while the valence electrons relax, without spin, and the atoms and the other core electrons are held. That cost less the 1s level's depth is set against its mean over eight O, or two atoms of that metal, drawn at random from the perfect cell, and the difference is added to the initial-state shift. A defect's cell is aligned with the perfect one on the levels of the half of the atoms that lie furthest from the defect. The atoms described are any hydroxyl's O, the nearest metal to any H on metal and, where electrons are trapped, the nearby metal or pair of metals whose spheres gain most s electrons in r²SCAN. Beside an H, those must also match the metals that hold the electrons in our DFT code. If that leaves no O or no metal, the most changed one is added, which is that within 4 Å whose 1s level the defect moves most, up or down. In, Ga and Zn count as bonded to O within 2.65, 2.35 and 2.5 Å, and to H within 2.45, 2.2 and 2.25, and H to O within 1.3.", "film's_making": "The film is modelled by 7 cubic, periodic and stoichiometric cells of 162 atoms, with no surface and no hydrogen of their own. A learned potential cooled each from a melt, at 10 K/ps from 1,900 to 700 K, at no pressure. 5 more of this film's cells were dropped for beginning to crystallise. r²SCAN relaxed the cells to zero pressure, though a cube keeps a shear stress of about 1 GPa, and aged them: it put a vacancy (neutral, and +2) or a proton at each O, or a hydride beside each metal atom, relaxed, undid that and relaxed again, and kept any form that was over 0.04 eV lower with no O–O or metal–metal bond. A wider search can still find lower ones. A sputtered or ALD film isn't made so, and its structure may differ.", "known_errors": "An initial-state shift can have the wrong sign beside a defect: in our first 450 or so defects, r²SCAN's hole added 0.4 to 1.0 eV at a hydroxyl, and took 0.3 to 1.0 eV from a metal with trapped electrons, 0.2 ± 0.1 from a hydride's metal and 0.1 ± 0.2 from an O beside a vacancy. Beside a charged defect that was alone, with no free carriers, the shifts would be roughly 0.2 eV higher for each positive charge and lower for each negative one, which can be 100% of them, and that isn't added. The few drawn atoms leave the zero of the shifts with a hole unsure by about 0.04 eV, or 8% of a shift of 0.5 eV. In five defects' cells, a cutoff of 600 eV or four k-points moved r²SCAN's shifts by at most 0.01 eV, or 2% of their mean size. Between gases, such shifts were within about 5% of those of PySCF with all electrons, though each metal had only two or three gases. No larger cell was tried, and no second code has repeated a film.", "lab_check": "Against hydroxyls' measured O 1s shifts in eight crystalline hydroxides and oxyhydroxides, r²SCAN's were 14% (0.16 eV) off on average, mostly too small, which passes our bar of 25%. LAK's and HSE06's were 12% off. In amorphous InGaZnO₄, ZnGa₂O₄ and ZnAl₂O₄, seven separations of O 1s from a metal's line, less the same in that metal's own oxide, were 92% (0.23 eV) off in r²SCAN, which misses that bar, though the sources themselves scatter by 0.1 to 0.3 eV. The shifts of metal–metal bonds in GaSe and InSe had the right sign and were 33% too small, but are too few for a test. No shift at a vacancy or a hydride was checked.", "series": "XPS shifts: oxygen vacancies in amorphous In–Zn oxide (In:Zn = 1:1)", "cell": {"name": "cell 5, site 148", "atoms_with_no_defect": "In36 Zn36 O90", "side_Å": 12.79, "film's_density_g/cm³": 6.32}, "charge": "0", "metals_about_the_vacant_site_in_the_perfect_film": "In4", "atoms_within_4_Å_of_the_defect_or_described_below,_by_their_numbers_in_this_cell,_xyz_in_Å": "the vacant site: 0.00 0.00 0.00; In 13: 0.15 -1.30 0.52; In 22: -0.65 0.13 -1.90; In 9: -1.00 1.32 1.73; In 7: 1.76 1.71 -0.14; O 115: -0.25 -0.59 2.55; O 78: -0.56 2.60 0.17; O 93: 1.29 1.55 1.92; O 126: 1.13 1.61 -2.11; O 75: -2.81 0.34 0.87; O 156: -1.30 -2.81 0.42; O 150: 1.87 -2.44 0.61; O 99: -2.24 -1.38 -1.71; O 145: 1.96 -1.13 -2.32; Zn 64: -2.85 -1.58 0.23; O 133: 3.30 0.29 0.18; O 109: -2.14 1.60 -2.27; Zn 50: 1.47 0.20 3.34; In 30: 3.38 -1.55 -0.81; Zn 49: -3.56 1.02 -0.97; Zn 71: -1.49 -3.18 -1.63", "atoms": [{"line": "O 1s of atom 78", "is": "the most changed O within 4 Å", "neighbours_(and_how_many_O_each_metal_has)": "In at 2.07 Å (5 O), In at 2.21 Å (6 O), In at 2.26 Å (6 O), In at 2.51 Å (5 O)", "from_the_defect_Å": 2.67, "in_the_perfect_film": "In at 2.08 Å (6 O), In at 2.15 Å (6 O), In at 2.17 Å (6 O), In at 2.59 Å (6 O)", "moved_from_there_Å": 0.17, "initial-state_shift_in_r²SCAN_eV": -0.08, "of_which_the_change_from_the_perfect_film_eV": 0.35, "shift_with_the_hole_eV": {"r²SCAN": -0.24, "LAK": -0.23, "HSE06": -0.22}}, {"line": "In 3d of atom 13", "is": "a metal with a share of the trapped electrons", "neighbours": "O at 2.07, 2.10 and 2.19 Å; nearest metal In at 2.92 Å", "from_the_defect_Å": 1.41, "in_the_perfect_film": "O at 2.05, 2.07, 2.09, 2.12 and 2.31 Å; nearest metal In at 3.08 Å", "moved_from_there_Å": 0.81, "s_electrons_gained_in_r²SCAN": 0.13, "initial-state_shift_in_r²SCAN_eV": 0.52, "of_which_the_change_from_the_perfect_film_eV": 0.58, "shift_with_the_hole_eV": {"r²SCAN": 0.02, "LAK": -0.01, "HSE06": 0.02}}, {"line": "In 3d of atom 22", "is": "a metal with a share of the trapped electrons", "neighbours": "O at 2.13, 2.14, 2.19 and 2.33 Å; nearest metal In at 2.92 Å", "from_the_defect_Å": 2.01, "in_the_perfect_film": "O at 2.09, 2.12, 2.13, 2.14 and 2.32 Å; nearest metal Zn at 3.04 Å", "moved_from_there_Å": 0.09, "s_electrons_gained_in_r²SCAN": 0.07, "initial-state_shift_in_r²SCAN_eV": 0.5, "of_which_the_change_from_the_perfect_film_eV": 0.37, "shift_with_the_hole_eV": {"r²SCAN": 0.07, "LAK": 0.04, "HSE06": 0.04}}], "other_atoms_within_4_Å": {"columns": "the atom (and its neighbours), its distance from the defect in Å, its initial-state shift in r²SCAN, and the change in that from the perfect film, in eV", "rows": ["In 9 (5 O, was 6 O) 2.39 0.28 0.39", "In 7 (5 O, was 6 O) 2.46 0.59 0.46", "O 115 (In2Zn2) 2.63 0.43 0.17", "O 93 (In3Zn) 2.79 0.12 0.31", "O 126 (In4) 2.89 0.37 0.24", "O 75 (InZn3) 2.96 0.61 0.16", "O 156 (In2Zn2) 3.13 -0.12 -0.12", "O 150 (In4) 3.13 0.25 0.13", "O 99 (InZn3) 3.13 -0.04 -0.10", "O 145 (In3) 3.24 0.12 -0.08", "Zn 64 (4 O) 3.26 0.32 0.03", "O 133 (In3) 3.32 -0.08 0.15", "O 109 (In2Zn2) 3.51 0.29 0.01", "Zn 50 (4 O) 3.65 0.42 0.08", "In 30 (6 O, was 5 O) 3.80 -0.05 0.04", "Zn 49 (4 O) 3.82 0.17 -0.01", "Zn 71 (4 O) 3.87 -0.15 0.03"]}, "initial-state_shifts_in_r²SCAN_of_the_cell's_89_O": {"mean_change_from_the_perfect_film_of_the_11_within_4_Å_eV": 0.11, "greatest_eV": {"here": 0.69, "at_the_same_sites_in_the_perfect_film": 0.54}, "number_over_+0.8_eV": {"here": 0, "at_the_same_sites_in_the_perfect_film": 0}}, "mean_seconds_for_one_hole_on_16_vCPUs,_with_the_last_two_starting_from_r²SCAN's_orbitals": {"the start in PBEsol": 190, "r²SCAN": 434, "LAK": 392, "HSE06": 2076}, "run_times": ["r²SCAN ground state, with core levels and field gradients, in VASP, 2 runs (161 to 162 atoms): 653 to 1,143 s each on 16 vCPUs (AMD EPYC).", "single points with a core hole in r²SCAN, then LAK, then HSE06, in VASP, 3 runs (161 atoms): 2,972 to 3,214 s each on 16 vCPUs (AMD EPYC, Intel Xeon).", "LAK ground state, with core levels and field gradients, in VASP (161 atoms): 1,354 s on 16 vCPUs (AMD EPYC).", "HSE06 ground state, with core levels and field gradients, in VASP (161 atoms): 2,111 s on 16 vCPUs (AMD EPYC)."]}